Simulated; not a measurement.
{"formula": "Ba4AgTi3O12", "space_group": "Im-3m", "property": "magnetic ground state among collinear orders", "method": {"name": "r²SCAN", "program": "dft", "known_error": "On oxides and halides that come out as metals without a U in our tests, it told rightly whether a magnet has a net moment or is an antiferromagnet in 25 of 44, and gave moments to 32 of 38 that have no magnetic order. Its competing phases and elements may have used any of our builds. Put on one zero, their energies agreed within 0.13 meV per atom in nine of ten, but about one magnetic run in fifty ended in another state."}, "caution": "Some of these results are doubtful; see the notes after them.", "structure": {"cell": {"a": 8.056}, "sites": [["Ag", "2a", 0, 0, 0], ["Ba", "8c", 0.25, 0.25, 0.25], ["Ti", "6b", 0, 0.5, 0.5], ["O", "12d", 0.25, 0, 0.5], ["O", "12e", 0.2607, 0, 0]], "relaxed_in": "r²SCAN", "starting_structure": "a calculated one from the Alexandria database"}, "values": {"magnetic_order": "none", "kind_of_order_is_decided_in_this_method": true, "net_moment_μB_per_formula_unit": 0.0, "list_of_orders": [{"order": "spins opposed in all of the Ag–Ag pairs at 6.98 Å (0.3 μB on Ag)", "energy_meV_per_magnetic_atom": -31}, {"order": "no moments", "energy_meV_per_magnetic_atom": 0}]}, "ground_state": {"method": "r²SCAN", "program": "dft", "energy_above_hull_meV_per_atom": 66}, "notes_on_the_results": {"notes": ["By their coarse meshes of k-points, the list's energies can be several meV off.", "This is the lowest state found from nine collinear starts. The list's distances and energies, per Ag, are from rougher runs with fewer k-points, on the structure relaxed from parallel spins. The lowest of them had no final run.", "The ground state's Fermi level lies about 1.0 eV below a gap of about 1.9 eV, with 3 holes between them for every 20 atoms.", "By the formula's charges, there are holes on its Ag or its anions, which r²SCAN may spread too far. So the real crystal may have moments or a gap, as most other salts with such holes do in our calculations."]}}